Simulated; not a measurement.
{"formula": "Ni3In2Te2", "space_group": "R-3m", "property": "plasma frequency and Fermi velocity", "method": {"name": "r²SCAN", "program": "The DFT code and BoltzTraP2 26.3.1", "known_error": "In our tests on 28 metals, its plasma frequencies missed the measured ones by 13% in the median and were mostly too high, most of all in the magnets Fe and FeSn, at 1.7 and 2.6 times the measured."}, "notes": ["BoltzTraP2 interpolated the bands from 1144 irreducible k-points. The sums over the Fermi surface are at 300 K, without spin–orbit coupling. The plasma frequency is Drude's, unscreened. All electrons are taken to have one mean free path λ, which isn't calculated. Correlations that make electrons heavier are left out.", "These are the figures of the magnetic order that is given, and can change much with that order."], "caution": "The crystal's structure or ground state is in some doubt; see the notes after the results.", "structure": {"cell": {"a": 5.471, "c": 15.558}, "sites": [["Ni", "9d", 0.5, 0, 0.5], ["In", "3a", 0, 0, 0], ["In", "3b", 0, 0, 0.5], ["Te", "6c", 0, 0, 0.286]], "relaxed_in": "r²SCAN", "starting_structure": "a calculated one from the Alexandria database"}, "values": {"plasma_frequency_eV": 3.41, "rms_fermi_velocity_1e5_m_per_s": 4.25, "resistivity_times_mean_free_path_1e-16_ohm_m2": 19.6, "lowest_plasma_frequency_eV": 2.88, "highest_plasma_frequency_eV": 3.64, "resistivity_times_mean_free_path_along_best_axis_1e-16_ohm_m2": 17.8, "resistivity_times_mean_free_path_along_worst_axis_1e-16_ohm_m2": 24.4, "spin_polarisation_of_current_percent": 3}, "ground_state": {"method": "r²SCAN", "program": "dft", "energy_above_hull_meV_per_atom": 136, "magnetic_order": "ferromagnetic", "kind_of_order_is_decided_in_this_method": false}, "notes_on_the_results": {"notes": ["The plasma frequency is 3.64 eV in the ab plane and 2.88 along c, with a root mean square of 3.41.", "The resistivity times λ is 17.8 × 10⁻¹⁶ Ω m² in the ab plane and 24.4 along c, with a harmonic mean of 19.6.", "The mean plasma frequency is 2.44 eV for the majority spin and 2.37 eV for the minority spin, which add in squares. In these sums the two spins have 0.22 and 0.25 states per eV and atom, with root-mean-square velocities of 4.45 and 4.06 × 10⁵ m/s. With one relaxation time, the current's spin polarisation is 3%, in favour of the majority spin.", "The remaining notes are on the crystal's structure and ground state.", "The magnetic order is undecided, since the lowest states are too close to rank with confidence. DFT often gives a metal weak moments that the real one lacks, so this one's may not be real."]}, "run_times": {"this_property": ["r²SCAN single point with band energies, 8 runs (7 atoms, 9×9×9 k-mesh, spin-polarised): from 13 s (bands at 572 k-points) to 28 s (bands at 320 k-points) on 16 vCPUs (AMD EPYC), summing to 2.7 min.", "BoltzTraP2, band interpolation and Boltzmann transport, 4 runs (7 atoms, 11 bands): from 10 s (72 irreducible k-points) to 14 s (1,144 irreducible k-points) on 4 vCPUs (AMD EPYC), summing to 45 s.", "Together these used 47 vCPU-minutes."]}}